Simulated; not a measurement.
{"subject": "Segregation of Ti in place of Al to the coincidence interface of Al3Sc(111) with N-terminated wurtzite AlN(000-1)", "series": ["Guests in place of Al at the coincidence interface of Al3Sc(111) with N-terminated wurtzite AlN(000-1), in which the guest changes", "Ti in place of Al at the interfaces of Al3Sc (L12), in which the other material or the faces that meet changes"], "method": "Plane-wave PAW r²SCAN, at a cutoff of 510 eV, with no spin–orbit coupling, zero-point energy or entropy. The periodic cell has 212 sites and one guest for every 1.16 nm² of the interface, 11.6 Å from its images. Its size is fixed, and its second interface, whose atoms are held, is 16.5 Å away across the Al3Sc. The learned potential PET-MAD proposed forms at the interface from 85 starts. r²SCAN relaxed 7 of those forms, mostly the likeliest to be lowest. The perfect crystal, in a cell of 108 sites, was searched likewise. Throughout, the perfect crystal included, the guest replaces one Al atom. It may prefer another sort of site, which isn't compared here. A guest beside a vacancy wasn't tried, and a large one may lie lower there. Nor was it tried on the sites of the AlN or inside that, where it may lie lower. Relaxations ran to 0.015 eV/Å, looser than the program's default, on 4 k-points with a Gaussian smearing of 0.25 eV. Each energy is a single point on 20 k-points, at a smearing of 0.15 eV, with a search for lower electronic states, extrapolated to no smearing. In those the program solves a few k-points and interpolates to the rest, which isn't its default, and the search's trials take a coarser mesh. The other cells' meshes are about as dense. The other methods are such single points on r²SCAN's lowest structures, scaled to their own volume of Al3Sc: PBEsol (480 eV, lengths × 0.9961) and RPBE (480 eV, lengths × 1.0128). Neighbours are an element's atoms up to 1.25 times as far as its nearest. A segregation energy is a form's energy less that of the guest's lowest form in the perfect crystal, so a negative one means that the interface binds it. Whether the guest would dissolve or precipitate isn't tested.", "known_errors": "In our tests on 6 cases at interfaces, twice the area moved the lowest segregation energy by 0.04 eV on average (8% of the mean size, and at most 0.11 eV), and the change in the work of separation by 0.07 eV on average (8% of the mean size, and at most 0.18 eV). Harder searches on other potentials found a form over 0.05 eV lower, in the bulk or at the interface, in none of 20 random cases, and on the faces in 4 of 20. None of those tests had a compound wire or SiO2. ", "lab_check": "Too few measurements could be compared to pass or fail our segregation energies at interfaces. Against the only one, a loosely measured enthalpy at Al's interface with Al₂O₃, r²SCAN bound the guest too weakly, by 57% of the measured size.", "clean_interface": {"method": "r²SCAN", "surface_cells_of_wire_and_partner": [4, 13], "angle_between_their_shortest_lattice_vectors_deg": 13.9, "wire_strain_percent": 0, "partner_principal_strains_percent": [3.2, 3.2], "wire_thickness_A": 16.5, "partner_thickness_A": 10.2, "wire_atoms_in_a_full_layer": 16, "wire_atoms_added_at_the_interface": 12, "wires_outer_layers": [{"atoms": 13, "spacing_from_the_partners_first_layer_A": 1.99}], "pairs_across_the_interface": {"Al-Al": {"shortest_A": 2.93}, "Al-N": {"shortest_A": 1.93, "within_2.3_A": {"pairs_per_nm2": 7.8, "mean_A": 1.95}}, "Sc-Al": {"shortest_A": 3.04, "within_3.49_A": {"pairs_per_nm2": 10.4, "mean_A": 3.22}}, "Sc-N": {"shortest_A": 2.09, "within_2.89_A": {"pairs_per_nm2": 3.5, "mean_A": 2.11}}}, "work_of_separation_J_m2": 3.52, "parted_face": "The faces keep the interface's own arrangement or number of atoms, so they aren't both perfect.", "work_of_adhesion_against_a_perfect_face_J_m2": 3.15, "work_of_parting_one_layer_within_the_wire_J_m2": 1.97, "found_by": "learned potentials' searches over translations and the number of the wire's formula units, with the lowest forms relaxed in r²SCAN. The orientation and termination were chosen, and the interface was kept sharp.", "antisites": "Unlike atoms of the wire have changed places beside the clean interface, so some may lie on the other element's sites. Sites here are named by their atoms in the clean cell. So a guest or vacancy in such an atom's place is really on the other sublattice, and its binding includes that antisite's removal, while the other element in its place restores the crystal's order."}, "in_the_perfect_crystal": [{"form": "in place of Al", "r²SCAN": {"site_without_the_guest": {"neighbours": "4 Sc at a mean 2.89 Å and 8 Al at a mean 2.89 Å", "Voronoi_volume_A3": 17.1}, "guest_to_neighbours_A": {"Al": [2.86, 2.86, 2.86, 2.86, 2.86, 2.86, 2.86, 2.86], "Sc": [2.93, 2.93, 2.93, 2.93]}, "guest_Voronoi_volume_A3": 16.9, "largest_move_of_the_host_A": 0.05, "guest_Bader_charge_e": 0.7, "guest_Hirshfeld_moment_muB": 1.27}, "PBEsol": {"guest_Hirshfeld_moment_muB": 0.66}, "RPBE": {"guest_Hirshfeld_moment_muB": 1.03}}], "at_the_interface": [{"form": "in place of Al, 3.2 Å from the plane", "such_places_per_nm2": 0.86, "r²SCAN": {"site_without_the_guest": {"neighbours": "9 Al at a mean 2.92 Å and 3 Sc at a mean 2.92 Å", "Voronoi_volume_A3": 17.4}, "guest_to_neighbours_A": {"Al": [2.59, 2.74, 2.81, 2.84, 2.89, 2.9, 2.98, 3.05, 3.06], "Sc": [2.87, 3.06, 3.16]}, "guest_Voronoi_volume_A3": 17.2, "largest_move_of_the_host_A": 0.48, "guest_Bader_charge_e": 0.75, "guest_Hirshfeld_moment_muB": 0.69, "segregation_energy_eV": -1.07}, "PBEsol": {"guest_Hirshfeld_moment_muB": 0.0}, "RPBE": {"guest_Hirshfeld_moment_muB": 0.12}}, {"form": "in place of Al, 3.2 Å from the plane", "such_places_per_nm2": 0.86, "r²SCAN": {"site_without_the_guest": {"neighbours": "9 Al at a mean 2.92 Å and 3 Sc at a mean 2.92 Å", "Voronoi_volume_A3": 17.4}, "guest_to_neighbours_A": {"Al": [2.59, 2.73, 2.81, 2.84, 2.89, 2.9, 2.98, 3.04, 3.06], "Sc": [2.87, 3.06, 3.16]}, "guest_Voronoi_volume_A3": 17.2, "largest_move_of_the_host_A": 0.48, "guest_Bader_charge_e": 0.75, "guest_Hirshfeld_moment_muB": 0.7, "segregation_energy_eV": -1.06}}, {"form": "in place of Al, 3.2 Å from the plane", "such_places_per_nm2": 0.86, "r²SCAN": {"site_without_the_guest": {"neighbours": "9 Al at a mean 2.92 Å and 3 Sc at a mean 2.91 Å", "Voronoi_volume_A3": 17.4}, "guest_to_neighbours_A": {"Al": [2.59, 2.74, 2.81, 2.86, 2.89, 2.9, 2.97, 3.04, 3.06], "Sc": [2.87, 3.06, 3.16]}, "guest_Voronoi_volume_A3": 17.2, "largest_move_of_the_host_A": 0.48, "guest_Bader_charge_e": 0.75, "guest_Hirshfeld_moment_muB": 0.71, "segregation_energy_eV": -1.05}}, {"form": "in place of Al, 1.0 Å from the plane", "such_places_per_nm2": 0.86, "r²SCAN": {"site_without_the_guest": {"neighbours": "1 N at a mean 1.96 Å and 8 Al at a mean 3.03 Å", "Voronoi_volume_A3": 18.8}, "guest_to_neighbours_A": {"N": [2.02], "Al": [2.7, 2.87, 2.93, 2.95, 2.98, 3.02, 3.29, 3.29]}, "guest_Voronoi_volume_A3": 18.4, "largest_move_of_the_host_A": 0.1, "guest_Bader_charge_e": 0.72, "guest_Hirshfeld_moment_muB": 0.9, "segregation_energy_eV": -0.75}}, {"form": "in place of Al, 1.0 Å from the plane (the roomiest site)", "such_places_per_nm2": 0.86, "r²SCAN": {"site_without_the_guest": {"neighbours": "1 N at a mean 1.95 Å and 8 Al at a mean 3.03 Å", "Voronoi_volume_A3": 18.8}, "guest_to_neighbours_A": {"N": [2.01], "Al": [2.69, 2.86, 2.94, 2.94, 2.97, 3.04, 3.29, 3.3]}, "guest_Voronoi_volume_A3": 18.4, "largest_move_of_the_host_A": 0.12, "guest_Bader_charge_e": 0.73, "guest_Hirshfeld_moment_muB": 0.9, "segregation_energy_eV": -0.74}}, {"form": "in place of Al, 1.0 Å from the plane", "such_places_per_nm2": 0.86, "r²SCAN": {"site_without_the_guest": {"neighbours": "1 N at a mean 1.96 Å and 8 Al at a mean 3.03 Å", "Voronoi_volume_A3": 18.8}, "guest_to_neighbours_A": {"N": [2.02], "Al": [2.7, 2.87, 2.94, 2.96, 2.96, 3.03, 3.29, 3.3]}, "guest_Voronoi_volume_A3": 18.5, "largest_move_of_the_host_A": 0.11, "guest_Bader_charge_e": 0.72, "guest_Hirshfeld_moment_muB": 0.91, "segregation_energy_eV": -0.73}}, {"form": "in place of Al, 3.3 Å from the plane (the tightest site)", "such_places_per_nm2": 0.86, "r²SCAN": {"site_without_the_guest": {"neighbours": "8 Al at a mean 2.92 Å and 4 Sc at a mean 2.89 Å", "Voronoi_volume_A3": 17.3}, "guest_to_neighbours_A": {"Al": [2.76, 2.84, 2.87, 2.89, 2.91, 2.92, 2.96, 2.98], "Sc": [2.85, 2.87, 3.0, 3.0]}, "guest_Voronoi_volume_A3": 17.3, "largest_move_of_the_host_A": 0.19, "guest_Bader_charge_e": 0.67, "guest_Hirshfeld_moment_muB": 1.22, "segregation_energy_eV": -0.29}}], "lowest_form": {"segregation_energy_eV": {"r²SCAN": -1.07, "PBEsol": -1.15, "RPBE": -1.02}, "agreement": "The methods agree on the sign. In r²SCAN, PBEsol and RPBE the interface binds the guest. They span 0.13 eV, or 11% of the largest."}, "cohesion": {"method": "The cell is parted between its two materials by 13 Å of vacuum, with a dipole correction, and relaxed. The change in the work of separation is the guest's energy on the faces less that in its lowest form at the interface (Rice and Wang's measure), so a positive one strengthens it and a negative one embrittles it. This is ideal brittle parting, with no plasticity, and it matters only as far as the guest gathers there. r²SCAN relaxed 6 of the potential's forms on the faces. The two materials stay joined at the cell's second interface.", "lab_check": "This sort missed its lab check, of the sign of a guest's effect on adhesion. With the guest in the lowest form that counted on either face, r²SCAN (in some cases r²SCAN+rVV10) had the right sign in 12 of 13 cases where it lowers a measured adhesion, and in 6 of 11 where it raises one (3 of 11 before we found values on oxides' faces unsound, and stopped counting them). With the guest kept on the wire's face those were 9 of 13 and 9 of 11. Most of the measurements are loose, and a bare face can be far more reactive than a real one.", "doubts": ["Some of these results are doubtful; see the notes after them."], "with_the_guest_on_the_face_of_the_wire": {"form": "0.5 Å beneath the outermost plane of the face of Al3Sc, though open to the vacuum, with one Al site left empty 3.7 Å away", "r²SCAN": {"site_without_the_guest": {"neighbours": "3 Al at a mean 2.67 Å and 4 Sc at a mean 3.40 Å"}, "guest_off_that_site_A": 3.74, "guest_to_neighbours_A": {"Al": [2.63, 2.67, 2.72, 2.74, 2.75, 2.76]}, "largest_move_of_the_host_A": 0.22, "guest_Bader_charge_e": 0.75, "guest_Hirshfeld_moment_muB": 0.35, "change_in_work_function_eV": -0.22, "segregation_energy_eV": -0.84}, "PBEsol": {"guest_Hirshfeld_moment_muB": 0.0}, "RPBE": {"guest_Hirshfeld_moment_muB": 0.0}, "change_in_work_of_separation_eV_per_guest": {"r²SCAN": 0.23, "PBEsol": 0.21, "RPBE": 0.19}, "at_this_coverage": {"r²SCAN": {"J_m2": 0.03, "percent_of_the_clean_work": 0.9}}, "agreement": "The methods agree on the sign. In r²SCAN, PBEsol and RPBE it raises the work of this parting, which may not be the easiest. They span 0.04 eV, or 17% of the largest."}, "with_the_guest_on_the_face_of_the_other_material": "No form there counted, so there's no value, though that parting may be the easier one.", "notes_on_the_results": {"doubts": ["In r²SCAN, PBEsol and RPBE, on the faces, the cell without the guest is magnetic, and the guest can change its moments.", "The clean Al3Sc parts more easily within itself, so this isn't where the joint would break, and its own atoms may also gain by staying on the other face.", "So its faces are metastable, and the value of a guest that disturbs them is unsure by up to about 0.4 eV."]}}, "structure": {"about": "The lowest form at the interface, relaxed in r²SCAN, in Å, from the guest outwards. The interface is normal to z.", "cell": [[11.558, 0.0, 0.0], [-5.779, 10.01, 0.0], [0.436, -1.821, 26.687]], "atoms": "Ti 0.00 0.00 0.00; Al -1.13 -1.04 2.09; Al 1.82 -0.38 2.01; Al 1.42 -2.37 -0.50; Al -0.09 1.98 2.03; Sc 1.41 2.49 -0.29; Al -1.55 2.44 -0.18; Al -2.90 0.02 -0.20; Al 2.96 -0.04 -0.34; Al -0.14 1.65 -2.56; Sc -1.68 -2.54 -0.24; Al -1.53 -0.78 -2.54; Sc 1.34 -0.78 -2.75; Sc 1.02 -3.55 1.92; Al 2.81 1.66 -2.68; Al -0.13 -3.30 -2.70; N -1.15 -0.99 3.99; Al -3.02 1.67 -2.63; Al -3.63 1.32 2.05; N 1.95 -0.22 3.95; N -0.23 2.07 3.95; Al 2.93 3.14 2.07; Al 0.64 -1.51 4.52; Al -1.57 0.81 4.50; Al -0.13 -4.93 -0.32; Al 4.30 2.46 -0.30; Al -4.32 -1.45 2.01; Al 1.55 1.57 4.50; Al -1.82 -4.22 2.10; Al 2.79 -3.28 -2.71; Al 4.24 -0.86 -2.70; Al 1.29 4.17 -2.70; Sc -4.41 2.62 -0.29; Al -2.18 4.29 1.94; Sc 4.24 -2.51 1.64; Sc -1.63 4.16 -2.68; Sc -4.41 -0.85 -2.70; Al -3.04 -3.34 -2.67; Sc 4.85 0.74 1.96; Al 1.32 0.86 -5.06; Sc -1.57 0.84 -5.00; N 1.10 -3.30 4.01; Al -0.13 -1.67 -5.05; N -3.34 1.34 3.94; Al 2.69 -4.71 -0.33; Al -2.47 -2.27 4.53; Al 2.70 4.99 -0.33; Al 5.69 -0.13 -0.47; N 2.87 2.86 4.02; Al 3.75 -0.76 4.45; Al -0.66 3.89 4.46; Al 2.76 -1.66 -5.09; N -4.22 -1.75 3.96; Al -0.13 3.34 -5.05; N -2.01 -4.06 4.05; Al -3.00 -1.67 -5.05; N 4.22 -2.53 3.82; N -2.44 4.38 3.88; Al -0.23 -4.59 4.53; Al -4.70 0.05 4.48; N 5.07 0.57 4.03; Al 2.91 -3.82 4.44; N 0.64 -1.49 6.44; Al -3.78 3.14 4.48; Sc 4.21 0.85 -5.09; N -1.57 0.81 6.43; Al 2.77 3.35 -5.06; Al -5.88 1.66 -2.71; Sc 1.32 -4.17 -5.08; Al -4.47 4.22 -2.68; Al -1.57 -4.17 -5.06; Al -3.03 3.34 -5.05; N 1.55 1.57 6.40; Al -4.46 0.84 -5.05; Al 2.44 4.66 4.54; Al 5.60 -3.33 -2.70; Al -5.80 3.56 2.07; Al -1.13 -0.98 6.98; Al 2.01 -0.21 6.93; Al -0.22 2.11 6.93; N -2.46 -2.26 6.46; Al 5.47 -4.93 -0.44; Al 6.90 -2.65 -0.32; Al -0.12 0.01 -7.41; N 3.76 -0.75 6.36; N -0.68 3.89 6.37; Al 1.12 -3.32 6.91; N -5.57 3.63 4.02; Al 5.66 -1.66 -5.07; Al 4.21 -4.17 -5.07; Al -3.36 1.35 6.93; N -0.24 -4.58 6.43; N -4.68 0.06 6.39; Al 2.77 0.01 -7.44; Al 1.32 -2.49 -7.44; Sc 1.32 2.52 -7.44; N 2.90 -3.82 6.36; Al -1.58 2.51 -7.41; Al -3.01 0.00 -7.41; Sc -1.56 -2.51 -7.44; Al 5.98 -3.02 4.46; Al 2.87 2.87 6.95; N -3.78 3.14 6.38; Al -2.02 -4.08 6.94; Al -4.26 -1.74 6.93; Sc 6.76 -4.67 1.94; Al -5.91 3.34 -5.06; Al 4.21 -2.53 6.93; Al -2.45 4.40 6.93; Al 5.09 0.55 6.91; Al -6.91 2.36 4.54; Sc -7.35 4.18 -2.67; Al 4.21 2.51 -7.44; Sc 4.21 -2.50 -7.45; Al -0.14 5.01 -7.43; N 6.45 -4.82 4.00; Sc -4.47 2.50 -7.44; N 2.03 -0.22 8.83; N -0.21 2.12 8.82; N -1.12 -0.97 8.98; N 5.98 -3.02 6.38; Al 5.66 0.00 -7.44; Al 2.77 5.01 -7.43; Al -3.02 5.01 -7.44; Al 0.76 -1.53 9.33; N 1.12 -3.32 8.81; Al -1.59 0.93 9.33; N -3.36 1.37 8.83; Al -5.56 3.63 6.95; Al 1.56 1.57 9.39; Sc 7.10 -4.16 -5.07; N -6.91 2.36 6.44; N 2.87 2.86 8.85; Sc 1.34 -0.81 -9.78; Al -0.13 1.69 -9.78; Al -1.55 -0.84 -9.78; Al -2.54 -2.33 9.33; N -2.04 -4.09 8.84; N -4.27 -1.74 8.82; N 4.20 -2.52 8.84; Al 3.80 -0.72 9.42; Al -0.67 3.91 9.39; N 5.10 0.55 8.83; Al 2.75 1.69 -9.82; Al -3.03 1.65 -9.78; Al -0.11 -3.33 -9.83; Al -0.25 -4.58 9.38; Al -4.68 0.07 9.38; Al 2.88 -3.81 9.39; Al 7.10 -2.50 -7.43; Al 6.43 -4.82 6.92; Al -3.81 3.16 9.42; Al 4.21 -0.84 -9.82; Al -5.91 5.00 -7.44; Al 2.77 -3.33 -9.82; Sc -1.61 4.18 -9.78; Al 1.30 4.18 -9.83; Sc -4.45 -0.87 -9.78; Al -2.99 -3.34 -9.81; N 3.32 -5.60 8.84; N -5.57 3.64 8.85; Al -1.12 -0.97 11.17; N 0.69 -1.51 11.23; N -1.56 0.86 11.23; N 1.56 1.54 11.28; Al 5.98 -3.03 9.39; Al -4.47 4.15 -9.82; Al -5.91 1.65 -9.84; N 8.20 -5.35 6.43; N -2.49 -2.27 11.23; Al 5.64 -3.34 -9.82; Al -6.90 2.35 9.38; N 6.43 -4.82 8.84; N -0.68 3.90 11.29; N 3.81 -0.72 11.35; Al -0.20 2.09 11.89; Al 2.01 -0.24 11.91; N -0.28 -4.56 11.28; N -4.65 0.09 11.28; Sc -1.57 0.83 -12.07; N 2.87 -3.80 11.29; Al 1.28 0.86 -12.16; Al -0.08 -1.65 -12.19; Al 1.07 -3.31 11.89; N -3.82 3.17 11.35; Al -3.33 1.36 11.90; Al 2.89 2.81 11.89; Al -2.97 -1.66 -12.16; Al -0.17 3.36 -12.18; Al 2.76 -1.66 -12.26; Al -4.24 -1.70 11.88; Al -2.04 -4.05 11.90; Al 4.22 -2.54 11.88; Sc 4.15 0.83 -12.16; Sc -7.35 4.17 -9.78; Al -3.03 3.28 -12.16; Al 5.15 0.61 11.89; Al 2.75 3.39 -12.22; Al -4.47 0.77 -12.19; N 6.00 -3.02 11.29; N -6.90 2.36 11.27; Al 3.34 -5.58 11.88; Al 8.19 -5.37 9.41; Al 5.66 -1.68 -12.26; Al -5.64 3.66 11.89; Al -1.58 5.82 -12.25; Al -5.94 3.29 -12.22; Sc -4.43 5.79 -12.16; Al 6.41 -4.81 11.88; Sc 7.12 -4.13 -12.16; N 8.19 -5.38 11.34; Al -7.30 5.82 -12.23"}, "run_times": ["relaxations with the learned potential PET-MAD, which propose the guest's sites, 3 runs (108 to 212 atoms): 81 to 477 s each on 16 vCPUs (AMD EPYC, Intel Xeon).", "r²SCAN relaxation, 14 runs (108 to 212 atoms): 79 to 781 s each on 8 vCPUs (AMD EPYC, Intel Xeon).", "r²SCAN single point, with a search for lower electronic states, in the DFT code, 2 runs (108 atoms): 355 to 574 s each on 8 vCPUs (AMD EPYC, Intel Xeon).", "r²SCAN single point, with a search for lower electronic states, in the DFT code (108 atoms): 208 s on 16 vCPUs (Intel Xeon).", "PBEsol stresses of the perfect crystal, for its lattice, in the DFT code (4 atoms): 5 s on 16 vCPUs (AMD EPYC).", "PBEsol single point, with a search for lower electronic states, in the DFT code (108 atoms): 172 s on 16 vCPUs (Intel Xeon).", "PBEsol single point, with a search for lower electronic states, in the DFT code (108 atoms): 137 s on 8 vCPUs (AMD EPYC).", "RPBE stresses of the perfect crystal, for its lattice, in the DFT code (4 atoms): 5 s on 16 vCPUs (AMD EPYC).", "RPBE single point, with a search for lower electronic states, in the DFT code (108 atoms): 288 s on 16 vCPUs (AMD EPYC 9755).", "RPBE single point, with a search for lower electronic states, in the DFT code (108 atoms): 166 s on 8 vCPUs (AMD EPYC).", "r²SCAN single point, with a search for lower electronic states, in the DFT code, 12 runs (212 atoms): 36 to 215 s each on one H100.", "r²SCAN single point, with a search for lower electronic states, in the DFT code, in which at least one calculation stopped for want of memory, 7 runs (212 atoms): 661 to 1,209 s each on 16 vCPUs (AMD EPYC, Intel Xeon).", "r²SCAN single point, with a search for lower electronic states, in the DFT code, 7 runs (212 atoms): 537 to 1,826 s each on 32 vCPUs (AMD EPYC, Intel Xeon).", "r²SCAN relaxation, 16 runs (212 atoms): 18 to 84 s each on one H100.", "PBEsol single point, with a search for lower electronic states, in the DFT code, 5 runs (212 atoms): 25 to 84 s each on one H100.", "RPBE single point, with a search for lower electronic states, in the DFT code, 5 runs (212 atoms): 24 to 97 s each on one H100."]}